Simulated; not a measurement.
{"formula": "Sr2CaTe3", "space_group": "Immm", "property": "refractive index and optical absorption", "method": {"name": "r²SCAN+rVV10 by independent particles, moved to HSE06's gap, without excitons, local fields, phonons or spin–orbit coupling", "program": "dft", "known_error": "In our tests on 54 crystals with direct gaps over 1.2 eV, it missed the refractive index measured below the gap by 3% on average, while Abbe numbers were about a quarter too high, and absorption near the edge was often only half the measured."}, "notes": ["If p, d or f levels of Te form a band edge, spin–orbit coupling mixes them, which can brighten a weak or forbidden transition, though not one that parity forbids.", "The onsets share the error of HSE06's gap. In our tests on 150 semiconductors to which it gave 1 to 4 eV, HSE06 missed the measured gap by 0.3 eV on average, and was up to about 1 eV too narrow in ionic ones.", "Coordinates of k are in the reciprocal axes of the conventional cell.", "The remaining notes are on the crystal's structure and ground state.", "The gap in r²SCAN+rVV10 is typically 20 to 30% too narrow, by our tests.", "With spin–orbit coupling a gap in r²SCAN+rVV10 is usually too narrow, so it needn't be nearer the real one than the gap without."], "caution": "Some of these results are doubtful; see the notes after them.", "values": {"refractive_index_at_long_wavelengths": 2.36, "electronic_permittivity": 5.57, "refractive_index_at_589_nm": 2.53, "birefringence_at_long_wavelengths": 0.002, "birefringence_at_589_nm": 0.003, "abbe_number": null, "onset_of_direct_absorption_at_1_per_μm_eV": 3.25, "onset_above_band_gap_eV": 0.87, "onset_of_direct_absorption_at_10_per_μm_eV": 3.38, "direct_absorption_at_589_nm_per_μm": 0, "efficiency_of_an_ideal_solar_cell_0.5_μm_thick_by_direct_absorption_percent": 1.8}, "structure": {"cell": {"a": 4.634, "b": 6.577, "c": 13.918}, "sites": [["Sr", "4i", 0, 0, 0.3321], ["Ca", "2a", 0, 0, 0], ["Te", "2d", 0.5, 0, 0.5], ["Te", "4j", 0.5, 0, 0.1596]], "relaxed_in": "r²SCAN+rVV10", "starting_structure": "a calculated one from the Alexandria database"}, "ground_state": {"method": "r²SCAN+rVV10", "program": "dft", "energy_above_hull_meV_per_atom": 10, "magnetic_order": "none"}, "notes_on_the_results": {"notes": ["Every transition is moved up by 0.41 eV, which makes the least direct gap 3.04 eV, as in HSE06. The band gap in HSE06 is 2.38 eV, and without phonons nothing is absorbed between the two.", "The transition across r²SCAN+rVV10's least direct gap, at a point near k = (0, 0, 0.84), is forbidden or nearly so: its Kane energy 2|p|²/m is under 0.01 eV. The first transition at that point whose mean Kane energy is 1 eV or more lies 0.36 eV higher.", "The polarisations' onsets lie close together: their spread, from where one reaches 1 per μm to where all do, is 0.01 eV.", "Up to 10 eV, the mean ε₂, smoothed by 0.1 eV, has a peak of 8.9 at 5.7 eV.", "The mean index rises by 0.1529 from 656 to 486 nm, for an Abbe number of 10.0, which doesn't count, since with phonons the crystal would absorb some of that light across its indirect gap.", "Sunlight (AM1.5G) offers 7.7 mA/cm² above the band gap of 2.38 eV, of which a film 500 nm thick on a mirror, with no reflection at its front, absorbs 1.0 by direct transitions. With only the radiative loss of a perfect absorber with that gap, a film's efficiency would be 1.8%. With so indirect a gap a real film also absorbs with a phonon's help, as silicon does, and could be far more efficient.", "Spin–orbit coupling, which is left out, narrows the least direct gap by 0.22 eV, and may move the onsets by as much."]}, "run_times": {"this_property": ["HSE06 single point with band energies, 2 runs (6 atoms, 48 k-points): 9 s (bands at 2 k-points) and 11 s (bands at 1 k-point) on 16 vCPUs (AMD EPYC).", "r²SCAN+rVV10 single point with independent-particle optics (6 atoms, 72 k-points, 91 bands, k·p interpolation between the k-points): 50 s on 4 vCPUs (AMD EPYC).", "r²SCAN+rVV10 single point with independent-particle optics (6 atoms, 72 k-points, 1 k-point for the optics, 31 empty bands): 22 s on 4 vCPUs (AMD EPYC).", "Together these used 10 vCPU-minutes."]}}